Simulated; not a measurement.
{"formula": "Ag2In2SeS3", "space_group": "C2", "property": "point defect", "of": {"defect": "Sr on Ag's site"}, "method": {"name": "r²SCAN+rVV10 supercell at one k-point, searched from several starting structures in PBEsol, corrected for its size, and set against HSE06's band edges", "program": "VASP 6.6.1, with our DFT code for the band edges and the permittivity, and pydefect 0.10.1 for the correction", "known_error": "Twenty donors' levels were 0.15 eV from measured ones on average, but the seven deeper than 0.1 eV were 0.4 off and the worst 1.4; formation energies were 0.5 eV off for Schottky and Frenkel pairs, nearly all in halides, and a like calculation of neutral oxygen vacancies was 0.8 eV off."}, "notes": ["Charges from +1 to −1 were calculated, in a supercell of 48 atoms whose images lie 10.9 Å apart. There, at one mean-value k-point, away from Γ, VASP relaxed eleven defect structures with PBEsol, and then, with r²SCAN+rVV10, the best at each charge that the defect held. A relaxation stops, often at its first step in the second functional, once it is predicted to gain under 4 meV more in the first or 8 meV in the second, and that gain is counted. One that runs out of steps may have up to 50 meV left. The size correction (after Kumagai and Oba) uses a static permittivity of 9.8 to 10.5 by axis.", "Only the nearest neighbours are listed, so longer bonds may be left out.", "The remaining notes are on the crystal's structure and ground state.", "r²SCAN+rVV10 puts Cu's and Ag's filled d levels too high, so such a compound's gap is typically 0.6 to 1.1 eV too narrow, and can close."], "caution": "Some of these results are doubtful; see the notes after them.", "structure": {"cell": {"a": 12.827, "b": 5.879, "c": 5.974, "beta": 117.4}, "sites": [["Ag", "4c", 0.1346, 0, 0.8647], ["In", "4c", 0.1251, 0.4866, 0.377], ["Se", "2a", 0, 0.7459, 0], ["S", "2b", 0, 0.2502, 0.5], ["S", "4c", 0.2479, 0.2338, 0.2631]], "relaxed_in": "r²SCAN+rVV10", "starting_structure": "a calculated one from the Open Quantum Materials Database"}, "values": {"host_band_gap_eV": 1.34, "stable_charges": [1, 0], "transition_levels": [{"charges": "+1/0", "above_valence_band_eV": 1.33, "below_conduction_band_eV": 0.02, "kind": "shallow donor"}], "formation_energy_with_fermi_level_at_valence_band_top_eV": {"+1": 0.31, "0": 1.64}, "formation_energy_with_fermi_level_in_mid_gap_eV": 0.98, "growth_for_these_energies": {"favours_the_defect": "most", "chemical_potentials_from_elements_at_0_K_eV": {"Sr": -4.58, "Ag": 0.0}, "in_equilibrium_with": ["the phases into which the crystal would decompose, in its place", "elemental Ag", "solid Ag₂Se from the Materials Project", "solid AgIn₅S₈ from the Materials Project", "solid AgInSe₂ from the Materials Project", "solid SrIn₂S₄ from the Materials Project"]}}, "ground_state": {"method": "r²SCAN+rVV10", "program": "our DFT code", "energy_above_hull_meV_per_atom": 7, "magnetic_order": "none"}, "notes_on_the_results": {"notes": ["Aligned by the mean electrostatic potential, HSE06's valence-band top lies 0.43 eV below r²SCAN+rVV10's, and its conduction-band bottom 0.23 eV above r²SCAN+rVV10's, whose gap is 0.68 eV with the supercell's settings. Unless it is said below, a deep level stays put while those edges move, so its depth changes by that edge's shift.", "The level (+1/0) is shallow: no deeper state of its electron was found by a search that began in PBEsol, and a hydrogen-like model with a calculated band mass of 0.13 free-electron masses binds it by roughly 0.018 eV.", "At a charge of +1, it has 3 S at 2.79 to 2.84 Å and 1 Se at 2.98 Å, where Ag had 3 S at 2.53 Å and 1 Se at 2.67 Å, and lies 0.3 Å off the site.", "These energies put the crystal 7 meV per atom above its competing phases of other formulas, which is within the functional's error, so it is taken as level with them, which narrows the chemical potentials' range or fixes them.", "At a charge of −1 the extra electrons spread widely from each of the search's usual starting structures that settled in PBEsol, whose conduction band lies too low. So four distorted starting structures were relaxed again at a k-point where that band lies 0.54 eV higher. None gave a settled structure with those electrons localised in the gap. A DX centre isn't ruled out."]}, "run_times": {"this_property": ["Our DFT code, r²SCAN single point, 2 runs (8 atoms): 11 s (48 k-points) and 28 s (200 k-points) on 4 vCPUs (AMD EPYC).", "Our DFT code, r²SCAN single point with band energies (8 atoms, 128 k-points, bands at 194 k-points): 14 s on 16 vCPUs (AMD EPYC).", "Our DFT code, r²SCAN single point with band energies, 2 runs (8 atoms): 16 s (128 k-points, bands at 5 k-points) and 19 s (5×5×5 k-mesh, bands at 4 k-points) on 4 vCPUs (AMD EPYC).", "Our DFT code, HSE06 single point with band energies (8 atoms, 75 k-points, bands at 1 k-point): 1.7 min on 16 vCPUs (AMD EPYC).", "Our DFT code, r²SCAN DFPT Γ-point phonons, permittivity and Born charges with their ground state (8 atoms, 200 k-points, further k-points of its own for the field's response): 1.9 min on 16 vCPUs (AMD EPYC).", "pydefect, finite-size charge corrections, 10 runs: 3 to 5 s each on 4 vCPUs (AMD EPYC), summing to 32 s.", "Its runs, timed or not, include those on the perfect crystal, and any on an element, but not those behind its hull of competing phases."]}}